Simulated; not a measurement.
{"formula": "BaMgZn2Al2", "space_group": "P-3m1", "property": "electric field gradients and quadrupole couplings", "method": {"name": "r²SCAN", "program": "dft", "known_error": "In our tests on 74 crystals, 83 quadrupole couplings of various elements lay typically 10% from the measured ones, and within 25% four times in five, though small ones can be far off."}, "notes": ["The gradients are for atoms at rest. Vzz is the tensor's principal value of largest size. A coupling is the size of eQVzz/h, for the isotope's tabulated quadrupole moment Q (Stone, IAEA, INDC(NDS)-0833, 2021)."], "caution": "Some of these results are doubtful; see the notes after them.", "values": {"sites": {"Ba": {"Vzz_1e21_V_per_m2": -4.07, "asymmetry": 0.0, "isotope": "137Ba", "quadrupole_coupling_size_MHz": 23.2, "highest_NQR_line_MHz": 11.6}, "Mg": {"Vzz_1e21_V_per_m2": -0.02}, "Zn": {"Vzz_1e21_V_per_m2": 4.07, "asymmetry": 0.0, "isotope": "67Zn", "quadrupole_coupling_size_MHz": 12.0, "highest_NQR_line_MHz": 3.6}, "Al": {"Vzz_1e21_V_per_m2": 2.01, "asymmetry": 0.0, "Vzz_axis": "along c", "isotope": "27Al", "quadrupole_coupling_size_MHz": 7.14, "highest_NQR_line_MHz": 2.14}}}, "structure": {"cell": {"a": 4.465, "c": 7.944}, "sites": [["Ba", "1a", 0, 0, 0], ["Mg", "1b", 0, 0, 0.5], ["Zn", "2d", "1/3", "2/3", 0.3173], ["Al", "2d", "1/3", "2/3", 0.6872]], "relaxed_in": "r²SCAN", "starting_structure": "a calculated one from the Alexandria database"}, "ground_state": {"method": "r²SCAN", "program": "dft", "energy_above_hull_meV_per_atom": 32, "magnetic_order": "none"}, "notes_on_the_results": {"notes": ["By Löwdin's projections, Al's p orbital along the axis of Vzz holds 0.93 electrons, and the two across it 1.06 each on average. These counts move charge from anions to cations, so they compare only between sites with like neighbours, and to about 0.03 electron. In our tests an imbalance of under 0.2 electron followed the gradient poorly.", "At Ba, Mg and Zn, a coarser mesh of k-points may change the gradient by up to a quarter, or by 0.04 × 10²¹ V/m² where it is small.", "At Mg the asymmetry comes out as 0.00, and 25Mg's coupling and highest NQR line as 0.085 and 0.026 MHz. Only Vzz is given as a value, and it shows only that the gradient is near zero, since in a metal so small a one may be mostly the k-mesh's noise."]}, "run_times": {"this_property": ["r²SCAN single point with electric field gradients (6 atoms, 3,564 k-points): 11 s on 16 vCPUs (AMD EPYC).", "r²SCAN single point with electric field gradients (6 atoms, 1,568 k-points): 13 s on 4 vCPUs (AMD EPYC).", "r²SCAN single point (6 atoms, 847 k-points): 9 s on 4 vCPUs (AMD EPYC).", "Together these used 4.4 vCPU-minutes."]}}